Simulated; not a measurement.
{"formula": "Co3NiPt4", "space_group": "I4/mmm", "property": "plasma frequency and Fermi velocity", "method": {"name": "r²SCAN", "program": "The DFT code and BoltzTraP2 26.3.1", "known_error": "In our tests on 28 metals, its plasma frequencies missed the measured ones by 13% in the median and were mostly too high, most of all in the magnets Fe and FeSn, at 1.7 and 2.6 times the measured."}, "notes": ["BoltzTraP2 interpolated the bands from 1183 irreducible k-points. The sums over the Fermi surface are at 300 K, without spin–orbit coupling. The plasma frequency is Drude's, unscreened. All electrons are taken to have one mean free path λ, which isn't calculated. Correlations that make electrons heavier are left out.", "These are the figures of the magnetic order that is given, and can change much with that order.", "The remaining notes are on the crystal's structure and ground state.", "r²SCAN can give a metal moments that are too large, or that the real one lacks, and can choose the wrong order."], "values": {"plasma_frequency_eV": 6.13, "rms_fermi_velocity_1e5_m_per_s": 5.01, "resistivity_times_mean_free_path_1e-16_ohm_m2": 8.35, "lowest_plasma_frequency_eV": 5.39, "highest_plasma_frequency_eV": 6.47, "resistivity_times_mean_free_path_along_best_axis_1e-16_ohm_m2": 7.46, "resistivity_times_mean_free_path_along_worst_axis_1e-16_ohm_m2": 11.0, "spin_polarisation_of_current_percent": 45}, "structure": {"cell": {"a": 3.811, "c": 14.669}, "sites": [["Co", "2a", 0, 0, 0], ["Co", "4e", 0, 0, 0.2512], ["Ni", "2b", 0, 0, 0.5], ["Pt", "8g", 0, 0.5, 0.1249]], "relaxed_in": "r²SCAN", "starting_structure": "a calculated one from the Alexandria database"}, "ground_state": {"method": "r²SCAN", "program": "dft", "energy_above_hull_meV_per_atom": 0, "magnetic_order": "ferromagnetic"}, "notes_on_the_results": {"notes": ["The plasma frequency is 6.47 eV in the ab plane and 5.39 along c, with a root mean square of 6.13.", "The resistivity times λ is 7.46 × 10⁻¹⁶ Ω m² in the ab plane and 11.0 along c, with a harmonic mean of 8.35.", "The mean plasma frequency is 5.23 eV for the majority spin and 3.20 eV for the minority spin, which add in squares. In these sums the two spins have 0.15 and 0.61 states per eV and atom, with root-mean-square velocities of 9.71 and 2.92 × 10⁵ m/s. With one relaxation time, the current's spin polarisation is 45%, in favour of the majority spin."]}, "run_times": {"this_property": ["r²SCAN single point with band energies, 10 runs (8 atoms, 800 k-points, spin-polarised): from 16 s (bands at 87 k-points) to 30 s (bands at 320 k-points) on 16 vCPUs (AMD EPYC), summing to 3.7 min.", "BoltzTraP2, band interpolation and Boltzmann transport, 4 runs (8 atoms, 16 bands): from 38 s (180 irreducible k-points) to 48 s (1,183 irreducible k-points) on 4 vCPUs (AMD EPYC), summing to 2.9 min.", "Together these used 71 vCPU-minutes."]}}